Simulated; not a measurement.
{"formula": "Ca2IrCu3Sn4", "space_group": "P-4m2", "property": "relaxed structure and formation energy", "method": {"name": "r²SCAN", "program": "dft", "known_error": "On alloys and other crystals with few anions or none in our tests, it missed measured formation enthalpies by 0.05 eV per atom and volumes by 1.5% on average. Its competing phases and elements may have used any of our builds. Put on one zero, their energies agreed within 0.13 meV per atom in nine of ten, but about one magnetic run in fifty ended in another state."}, "notes": ["A learned potential took the relaxation's first steps, and DFT finished it. No distortion of lower symmetry was looked for, except any that an order of spins or orbitals brings, so the crystal may be unstable against one.", "The values with spin–orbit coupling rest on a further run, with no atom moved. All the others leave it out.", "The hull is built from a list of measured and predicted phases of these elements, in the same method. Most of those were relaxed by a learned potential and then loosely by DFT, which in a few left the potential's cell as it was.", "In our tests the cohesive energies of 22 transition metals missed by 0.4 eV per atom on average, and a compound carries its elements' errors in proportion.", "The states at the Fermi level are averaged over about 0.1 eV.", "A label such as Cu1 counts that element's sites, in the structure's order.", "The formation energy is relative to fcc Ca, fcc Ir, fcc Cu and grey Sn.", "Our list of phases has no other structure of this formula, so none was compared.", "r²SCAN puts grey tin, the reference for Sn, about 0.1 eV per atom too far below white tin, the metal (against the real difference in Mehl et al., arXiv:2010.07168). So a metal's formation energy can be about 0.1 eV too high for each Sn atom, as our fit to measured intermetallics also finds, with a wide scatter. That changes its energy above the hull only where elemental Sn is a competing phase."], "values": {"formation_energy_eV_per_atom": -0.333, "energy_above_hull_meV_per_atom": 88, "cohesive_energy_eV_per_atom": 3.93, "band_gap_eV": 0.0, "states_at_fermi_level_per_eV_per_atom": 0.45, "unenhanced_sommerfeld_coefficient_mJ_per_K2_per_mol_of_atoms": 1.07, "density_g_per_cm3": 7.36, "volume_Å3_per_atom": 21.17, "magnetic_order": "none", "formation_energy_with_spin_orbit_eV_per_atom": -0.329, "band_gap_with_spin_orbit_eV": 0.0, "states_at_fermi_level_with_spin_orbit_per_eV_per_atom": 0.44, "dimensions_of_bonding": 3, "is_polar": false, "nearest_neighbours_Å": {"Cu–Sn": 2.53, "Ir–Sn": 2.62, "Ca–Sn": 3.36}, "neighbours": {"Ca": "8 Sn (4 at 3.36 and 4 at 3.56 Å), 6 Cu at 3.41 Å and 2 Ir at 3.41 Å [1 more Sn at 3.98 Å]", "Ir": "4 Sn at 2.62 Å, 4 Cu at 3.14 Å and 4 Ca at 3.41 Å", "Cu1": "4 Sn at 2.62 Å, 4 Ir at 3.14 Å and 4 Ca at 3.41 Å", "Cu2": "5 Sn (1 at 2.53 and 4 at 2.66 Å) and 4 Ca at 3.41 Å", "Sn1 and Sn2": "4 Cu at 2.66 Å, 4 Sn at 3.14 Å and 4 Ca at 3.56 Å [distorted cuboctahedron]", "Sn3": "3 Cu (1 at 2.53 and 2 at 2.62 Å), 2 Ir at 2.62 Å and 4 Ca at 3.36 Å [1 more Ca at 3.98 Å]"}, "lowest_mixture_of_other_formulas": [{"formula": "CaCu2Sn2", "space_group": "C2/m", "share_of_atoms": 0.5, "formation_energy_eV_per_atom": -0.338, "structure_is_from": "the Materials Project"}, {"formula": "CaIrSn2", "space_group": "Cmcm", "share_of_atoms": 0.4, "formation_energy_eV_per_atom": -0.629, "structure_is_from": "the Materials Project"}, {"formula": "Cu", "share_of_atoms": 0.1}], "energy_above_that_mixture_meV_per_atom": 88}, "structure": {"cell": {"a": 4.438, "c": 10.749}, "sites": [["Ca", "2g", 0, 0.5, 0.2407], ["Ir", "1a", 0, 0, 0], ["Cu", "1b", 0.5, 0.5, 0], ["Cu", "2g", 0, 0.5, 0.6356], ["Sn", "1c", 0.5, 0.5, 0.5], ["Sn", "1d", 0, 0, 0.5], ["Sn", "2g", 0, 0.5, 0.8708]], "relaxed_in": "r²SCAN", "before_relaxation": {"source": "a calculated one from the Alexandria database", "space_group": "P-4m2", "cell": {"a": 4.504, "c": 10.769}, "sites": [["Ca", "2g", 0, 0.5, 0.2376], ["Ir", "1a", 0, 0, 0], ["Cu", "1b", 0.5, 0.5, 0], ["Cu", "2g", 0, 0.5, 0.6356], ["Sn", "1c", 0.5, 0.5, 0.5], ["Sn", "1d", 0, 0, 0.5], ["Sn", "2g", 0, 0.5, 0.872]]}}, "notes_on_the_results": {"notes": ["No lower state came from starting with parallel or opposed spins."]}, "run_times": {"relaxation_and_ground_state": ["The learned potential PET-MAD, first guess at the structure, which DFT may not use (10 atoms): 10 s on 4 vCPUs (AMD EPYC).", "r²SCAN single point, 8 runs: from 16 s (10 atoms, 144 k-points, light settings) to 96 s (20 atoms, 72 k-points, spin-polarised, light settings) on 4 vCPUs (Intel Xeon), summing to 6.3 min.", "r²SCAN single point (20 atoms, 72 k-points, spin-polarised, light settings): 20 s on 16 vCPUs (AMD EPYC).", "r²SCAN relaxation, 2 runs (10 atoms): 12 s (196 k-points, 5 steps) and 47 s (384 k-points, 6 steps) on 16 vCPUs (Intel Xeon).", "r²SCAN single point with band energies (10 atoms, 200 k-points, bands at 121 k-points): 43 s on 16 vCPUs (AMD EPYC).", "r²SCAN single point with density of states (10 atoms, 147 k-points, 1,176-point k-mesh for the density of states): 27 s on 16 vCPUs (Intel Xeon).", "r²SCAN+SOC single point with density of states (10 atoms, 147 k-points, 1,176-point k-mesh for the density of states): 60 s on 16 vCPUs (Intel Xeon).", "Together these used 82 vCPU-minutes."]}}